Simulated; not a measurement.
{"material": "amorphous TiO₂ on GaN", "family": "amorphous insulators on GaN and silicon carbide", "design": {"channel": "GaN", "host": "Ti", "guest": null, "share": 0.4, "nitrogen": 0}, "what": "one cell of amorphous TiO₂", "formula": "Ti35O70", "method": "Quenched from the melt with the learned potential PET-MAD, which also gave the vibrations, and relaxed with its cell in r²SCAN (our DFT code). The gap with vibrations is from one snapshot, so its difference from the gap at rest is noisy. A gap is at Γ. It passes over one filled level for every 20 anions, and up to as many empty ones that are spread over fewer than ten atoms. Our DFT code is version 0.2.0, and VASP is version 6.6.1, in our patched build r10. PET-MAD gives forces in two ways, as the gradient of its energy and by a quicker direct prediction, which needn't agree with it. This cell was quenched with the gradient, and the glasses in the method's own check against measurements with the direct forces. The optical permittivity is from r²SCAN in VASP.", "check_against_measurements": {"summary": "Barriers for holes were compared with 18 photoemission values from three groups, mostly of simple oxides on GaN. A change of insulator within one group's values was 0.63 eV off, against 1.03 eV for predicting no change, but among the metal oxides alone it was hardly better than predicting no change. Barriers for electrons failed the same check (1.6 eV off, no better than no change), and oxynitrides, the interface's own dipole and the other properties are unchecked.", "properties": {"barrier for holes": {"bar": "missed, with an error in a change of 0.63 eV, where 0.5 was allowed and predicting no change gives 1.03", "least_change_taken_as_resolved": "0.65 eV"}}, "failed": {"barrier for electrons": "an error in a change of 1.63 eV, against a bar of 0.50 and 1.60 for predicting no change"}}, "known_limit": "Against 12 measured cases on GaN and SiC, ten of this method's conduction edges were within about 0.8 eV, as often high as low. MgO's was about 3 eV too low, and that of an oxide of Al and Ti 1.5 eV too high. So a change in the barrier for electrons between insulators was no better than predicting none.", "caveats": ["By our own rule, a cell is partly crystallised if its cations' strongest Bragg peak is over half a perfect crystal's. Glassy ones have 0.15 to 0.4 of it, and some lie between.", "The hybrid's gaps of these glasses can miss those of real films by about 2 eV either way. Silica's is 9.9 eV against a measured 8.9 (Afanas'ev and Stesmans, 2000), and MgO's barriers on GaN are 2.3 eV for holes and 0.1 for electrons, against a measured 1.2 and 2.8 (Supardan and colleagues, 2019)."], "quench_ps": 14.1, "partly_crystallised": false, "density_g_cm3": 2.891, "optical_permittivity_zz": 4.112, "gap_ev": {"r2scan": 3.589, "hse06": 4.782, "dielectric_dependent_pbe0": 5.483, "dielectric_dependent_pbe0_with_vibrations": 4.935}, "cations": {"Ti": {"anions_around": 4.8, "median_bond_angstrom": 1.846}}, "largest_force_left_ev_angstrom": 0.049, "structure_from_learned_potential": {"lattice_angstrom": [[11.549, 0.0, 0.0], [0.0, 11.549, 0.0], [0.0, 0.0, 11.549]], "sites_fractional": [["O", 0.8626, 0.8861, 0.5974], ["O", 0.0103, 0.744, 0.7194], ["O", 0.6556, 0.4914, 0.2708], ["O", 0.8577, 0.6173, 0.2896], ["O", 0.2034, 0.5299, 0.8656], ["O", 0.8293, 0.4378, 0.6509], ["O", 0.7561, 0.9686, 0.7879], ["Ti", 0.3488, 0.9053, 0.3328], ["Ti", 0.6876, 0.109, 0.7498], ["O", 0.2988, 0.352, 0.9722], ["Ti", 0.9703, 0.7074, 0.351], ["O", 0.0618, 0.4235, 0.0242], ["O", 0.4045, 0.2063, 0.7271], ["Ti", 0.3361, 0.1699, 0.3949], ["Ti", 0.6054, 0.0219, 0.2544], ["O", 0.5738, 0.093, 0.1184], ["Ti", 0.6857, 0.351, 0.9044], ["O", 0.7519, 0.6725, 0.7252], ["O", 0.7021, 0.5891, 0.5253], ["O", 0.9502, 0.5972, 0.8831], ["Ti", 0.7979, 0.5079, 0.1994], ["Ti", 0.4061, 0.2741, 0.8805], ["Ti", 0.301, 0.5218, 0.0056], ["O", 0.5373, 0.3311, 0.9422], ["O", 0.4906, 0.4629, 0.3999], ["O", 0.4045, 0.2316, 0.2623], ["Ti", 0.1477, 0.8072, 0.1217], ["O", 0.6579, 0.9259, 0.9968], ["O", 0.3721, 0.8058, 0.4551], ["O", 0.9417, 0.8583, 0.3674], ["Ti", 0.0807, 0.6846, 0.5889], ["O", 0.8405, 0.0653, 0.0211], ["O", 0.3931, 0.9486, 0.6723], ["O", 0.7798, 0.5625, 0.0546], ["Ti", 0.9286, 0.9885, 0.6978], ["O", 0.1283, 0.4542, 0.2623], ["Ti", 0.3365, 0.8115, 0.6063], ["O", 0.1976, 0.2072, 0.4619], ["O", 0.0305, 0.0976, 0.3436], ["Ti", 0.4429, 0.0863, 0.613], ["O", 0.8602, 0.1359, 0.7077], ["O", 0.5098, 0.6597, 0.1651], ["O", 0.3923, 0.4179, 0.7775], ["Ti", 0.0496, 0.4782, 0.8769], ["Ti", 0.1175, 0.0895, 0.2163], ["Ti", 0.7991, 0.9368, 0.9385], ["Ti", 0.0548, 0.1496, 0.4938], ["O", 0.0514, 0.0426, 0.6095], ["O", 0.827, 0.083, 0.4673], ["O", 0.4267, 0.2347, 0.5163], ["Ti", 0.8106, 0.9268, 0.4206], ["O", 0.3894, 0.1597, 0.0032], ["Ti", 0.6378, 0.4662, 0.4371], ["Ti", 0.7033, 0.5179, 0.6765], ["O", 0.7825, 0.3065, 0.0158], ["O", 0.3357, 0.5887, 0.3131], ["O", 0.057, 0.7109, 0.2086], ["O", 0.9007, 0.3853, 0.2039], ["O", 0.3236, 0.4528, 0.5798], ["O", 0.406, 0.6212, 0.9527], ["O", 0.2251, 0.6105, 0.1064], ["O", 0.7642, 0.1791, 0.2423], ["Ti", 0.3445, 0.2685, 0.1227], ["Ti", 0.2906, 0.5381, 0.7123], ["O", 0.3808, 0.0325, 0.4648], ["O", 0.2582, 0.0467, 0.289], ["O", 1.0, 0.1955, 0.1362], ["O", 0.6995, 0.4982, 0.8455], ["O", 0.7209, 0.2731, 0.7736], ["O", 0.7102, 0.812, 0.4726], ["Ti", 0.8441, 0.1934, 0.1084], ["Ti", 0.897, 0.2981, 0.6871], ["O", 0.4865, 0.9204, 0.2676], ["O", 0.2687, 0.8153, 0.2257], ["O", 0.3951, 0.4365, 0.1398], ["O", 0.6003, 0.0881, 0.6226], ["O", 0.1832, 0.8057, 0.5929], ["O", 0.1955, 0.2421, 0.1679], ["Ti", 0.1885, 0.5986, 0.2726], ["O", 0.114, 0.6547, 0.4123], ["O", 0.8512, 0.7805, 0.9504], ["Ti", 0.4326, 0.3567, 0.6266], ["O", 0.9966, 0.352, 0.7952], ["Ti", 0.5235, 0.0185, 0.9919], ["O", 0.927, 0.6745, 0.5156], ["O", 0.9684, 0.9329, 0.8425], ["O", 0.1382, 0.5588, 0.6562], ["O", 0.0958, 0.9557, 0.1372], ["O", 0.9764, 0.2729, 0.5553], ["Ti", 0.0538, 0.3559, 0.1625], ["Ti", 0.7315, 0.186, 0.3958], ["Ti", 0.4965, 0.7307, 0.0245], ["Ti", 0.4667, 0.5293, 0.2499], ["O", 0.1232, 0.7802, 0.9644], ["Ti", 0.7925, 0.7346, 0.58], ["O", 0.6288, 0.7041, 0.943], ["O", 0.4404, 0.8801, 0.0058], ["O", 0.3624, 0.6741, 0.6869], ["O", 0.5785, 0.4282, 0.6168], ["O", 0.7205, 0.3326, 0.4473], ["Ti", 0.9993, 0.7706, 0.8713], ["O", 0.5937, 0.1147, 0.3814], ["Ti", 0.7652, 0.6388, 0.918], ["O", 0.576, 0.0992, 0.8614], ["O", 0.7385, 0.9452, 0.2812]]}, "structure_after_r2scan": {"lattice_angstrom": [[12.47, -0.304, -0.228], [-0.304, 11.319, -0.203], [-0.228, -0.203, 11.39]], "sites_fractional": [["O", 0.873, 0.8831, 0.5891], ["O", 0.0009, 0.7325, 0.7075], ["O", 0.695, 0.4515, 0.2526], ["O", 0.8742, 0.5871, 0.2843], ["O", 0.1973, 0.5425, 0.8586], ["O", 0.8205, 0.398, 0.6557], ["O", 0.7684, 0.9707, 0.7787], ["Ti", 0.3285, 0.9138, 0.3453], ["Ti", 0.6813, 0.0996, 0.744], ["O", 0.2905, 0.3641, 0.9764], ["Ti", 0.9643, 0.7058, 0.3369], ["O", 0.0835, 0.4222, 0.02], ["O", 0.4295, 0.2219, 0.7463], ["Ti", 0.3281, 0.1814, 0.4035], ["Ti", 0.5735, 0.9973, 0.25], ["O", 0.5754, 0.0622, 0.107], ["Ti", 0.6778, 0.3554, 0.9268], ["O", 0.768, 0.659, 0.7253], ["O", 0.7319, 0.5614, 0.5213], ["O", 0.9628, 0.5932, 0.8828], ["Ti", 0.8169, 0.4805, 0.1749], ["Ti", 0.4073, 0.2988, 0.8932], ["Ti", 0.2788, 0.5277, 0.0043], ["O", 0.535, 0.3681, 0.9464], ["O", 0.5211, 0.486, 0.3846], ["O", 0.3874, 0.2501, 0.2774], ["Ti", 0.1381, 0.8003, 0.1179], ["O", 0.6957, 0.9036, 0.989], ["O", 0.3501, 0.8194, 0.4718], ["O", 0.905, 0.8477, 0.3419], ["Ti", 0.0839, 0.6932, 0.5793], ["O", 0.8447, 0.0878, 0.0087], ["O", 0.3811, 0.9728, 0.6801], ["O", 0.7985, 0.5729, 0.0518], ["Ti", 0.9187, 0.0008, 0.6926], ["O", 0.1326, 0.4686, 0.2604], ["Ti", 0.3179, 0.8313, 0.6229], ["O", 0.2023, 0.2176, 0.475], ["O", 0.038, 0.0821, 0.3538], ["Ti", 0.4469, 0.1042, 0.6201], ["O", 0.8474, 0.1507, 0.6992], ["O", 0.5123, 0.6545, 0.1793], ["O", 0.3693, 0.4288, 0.7804], ["Ti", 0.057, 0.4803, 0.8739], ["Ti", 0.1143, 0.0893, 0.2208], ["Ti", 0.8247, 0.9467, 0.9268], ["Ti", 0.0667, 0.1587, 0.4946], ["O", 0.0362, 0.0714, 0.6232], ["O", 0.7901, 0.0626, 0.4692], ["O", 0.4195, 0.2511, 0.5316], ["Ti", 0.7878, 0.9058, 0.4112], ["O", 0.3947, 0.1952, 0.0169], ["Ti", 0.6623, 0.4604, 0.405], ["Ti", 0.7153, 0.4989, 0.6746], ["O", 0.7663, 0.3244, 0.0523], ["O", 0.3233, 0.6066, 0.3381], ["O", 0.0431, 0.7122, 0.1939], ["O", 0.926, 0.3729, 0.1838], ["O", 0.3503, 0.4831, 0.5767], ["O", 0.3979, 0.6039, 0.9594], ["O", 0.2186, 0.6305, 0.1096], ["O", 0.7883, 0.1745, 0.2506], ["Ti", 0.3336, 0.2839, 0.1314], ["Ti", 0.287, 0.5521, 0.7033], ["O", 0.384, 0.0468, 0.4654], ["O", 0.2494, 0.053, 0.2995], ["O", 0.0055, 0.1874, 0.1488], ["O", 0.7278, 0.4838, 0.8462], ["O", 0.6914, 0.246, 0.8167], ["O", 0.7193, 0.7822, 0.482], ["Ti", 0.8572, 0.2091, 0.1221], ["Ti", 0.9191, 0.2913, 0.6639], ["O", 0.4482, 0.9123, 0.2664], ["O", 0.2372, 0.8105, 0.2492], ["O", 0.3693, 0.4512, 0.1577], ["O", 0.5923, 0.0959, 0.613], ["O", 0.173, 0.8254, 0.6049], ["O", 0.1919, 0.2419, 0.1683], ["Ti", 0.1903, 0.6222, 0.2788], ["O", 0.1074, 0.6793, 0.4051], ["O", 0.86, 0.7804, 0.9379], ["Ti", 0.437, 0.3788, 0.6422], ["O", 0.0154, 0.3549, 0.777], ["Ti", 0.5697, 0.9689, 0.9762], ["O", 0.9357, 0.6715, 0.5026], ["O", 0.9629, 0.9384, 0.8337], ["O", 0.1511, 0.5684, 0.6311], ["O", 0.0978, 0.955, 0.1341], ["O", 0.9793, 0.2799, 0.5212], ["Ti", 0.0731, 0.3538, 0.1597], ["Ti", 0.72, 0.1728, 0.3904], ["Ti", 0.5092, 0.694, 0.0253], ["Ti", 0.4391, 0.5495, 0.2697], ["O", 0.1133, 0.7845, 0.9549], ["Ti", 0.8165, 0.7199, 0.5813], ["O", 0.6311, 0.6716, 0.9435], ["O", 0.4751, 0.8436, 0.0014], ["O", 0.3496, 0.6983, 0.7055], ["O", 0.5774, 0.4384, 0.6513], ["O", 0.7, 0.3187, 0.4552], ["Ti", 0.9946, 0.7638, 0.8623], ["O", 0.584, 0.1214, 0.3524], ["Ti", 0.7662, 0.6399, 0.915], ["O", 0.5772, 0.0451, 0.8387], ["O", 0.6922, 0.9191, 0.2863]]}, "run_times": ["r²SCAN and HSE06 on the channel's crystal in our DFT code (4 atoms): 11 s on 16 vCPUs (Intel Xeon).", "melt and quench of the insulator on the channel with PET-MAD, 10 runs (285 atoms): 638 to 1,809 s each on 16 vCPUs (AMD EPYC, Intel Xeon).", "r²SCAN relaxation of the stack in our DFT code, 10 runs (375 atoms): 425 to 1,626 s each on 16 vCPUs (AMD EPYC, Intel Xeon).", "melt, quench and vibrations of the glass with PET-MAD, on its energy's gradient, 6 runs (105 atoms): 2,261 to 3,244 s each on 4 vCPUs (Intel Xeon).", "r²SCAN relaxation of the glass in our DFT code, 6 runs (105 atoms): 160 to 539 s each on 16 vCPUs (AMD EPYC).", "levels of the glass in our DFT code, once with HSE06 and twice with dielectric-dependent PBE0, 6 runs (105 atoms): 272 to 1,364 s each on 16 vCPUs (AMD EPYC, Intel Xeon)."]}